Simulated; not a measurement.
{"formula": "Cu8Zn", "space_group": "I4/mmm", "property": "orbital make-up of the electronic states", "method": {"name": "r²SCAN, with Löwdin's projections of the states", "program": "our DFT code", "known_error": "In our tests on 61 crystals, our DFT code and VASP agreed within 0.05 eV on a centre and 1 point on a share nine times in ten, but another choice of orbitals often changes a share by 10 to 60% of itself, and typically moves a centre by 0.1 eV, or by 0.3 for an early metal's d and 0.7 for a metal's p."}, "notes": ["Our DFT code projects the states on free atoms' orbitals, made orthogonal by Löwdin's method, and our own script averages over energy, so counts and shares are approximate.", "A shell's centre is the mean energy of the middle 80% of its filled states, over all its element's atoms, and its marks are the means around their 10% and 90% points. Its count includes its share of the bonds, so a formally empty shell has one too.", "In our tests against measurement (in arXiv:1505.05245 and arXiv:2007.11150), r²SCAN put the d states of Zn and Cd 1.6 to 3.2 eV too high.", "Energies are from the Fermi level, and states are counted down to −12 eV, or −17 for Zn 3d. A shell may have gaps between its marks, so its centre is a mean and needn't be a level. Weight in a distant band can pull a mark far out, and the centre too.", "Densities of states are of both spins, and are converged to about 5%, except beside narrow peaks and in dips. Those at the Fermi level are averaged over about 0.1 eV, so beside a steep edge they take in its tail."], "caution": "Some of these results are doubtful; see the notes after them.", "values": {"filled_shells": {"Cu 3d": {"electrons_per_atom": 9.8, "centre_eV": -3.12, "lower_mark_eV": -4.6, "upper_mark_eV": -1.9}, "Zn 3d": {"electrons_per_atom": 10.0, "centre_eV": -7.74, "lower_mark_eV": -7.9, "upper_mark_eV": -7.0}}, "states_at_the_fermi_level_per_eV_per_atom": 0.28, "mean_states_per_eV_per_atom_in_ranges_from_the_fermi_level": {"−1.5 to 0 eV": 0.33, "−0.3 to 0 eV": 0.29, "0 to 0.3 eV": 0.28, "0 to 1.5 eV": 0.26}, "shares_at_the_fermi_level_percent": {"Cu 3d": 30, "the rest": 70}, "states_at_the_fermi_level_per_eV_per_atom_of_its_element": {"Cu 3d": 0.094, "Zn 3d": 0.007}}, "structure": {"cell": {"a": 7.625, "c": 3.606}, "sites": [["Cu", "8h", 0.3322, 0.3322, 0], ["Cu", "8i", 0.3348, 0, 0], ["Zn", "2a", 0, 0, 0]], "relaxed_in": "r²SCAN", "starting_structure": "a calculated one from the Alexandria database"}, "ground_state": {"method": "r²SCAN", "program": "our DFT code", "energy_above_hull_meV_per_atom": 0, "magnetic_order": "none"}, "notes_on_the_results": {"notes": ["Within 1.5 eV of the Fermi level the density of states, per eV and atom and averaged over about 0.1 eV, is highest (0.44) at the lower end of that range. Within 1.5 eV of the Fermi level it is lowest (0.24) at the upper end of that range.", "The rest of the states lies in shells that aren't named, such as most elements' outer s, or in no orbital, as between the atoms. At the Fermi level it is so large that the named shells are a poor description. Most metals' empty p shells aren't projected on, so their neighbours' counts and shares take in part of that weight.", "The remaining notes are on the crystal's structure and ground state.", "The crystal's relaxation moved far from the starting structure."]}, "run_times": {"this_property": ["Our DFT code, r²SCAN single point with density of states (9 atoms, 11×11×11 k-mesh, 20×20×20 k-mesh for the density of states): 32 s on 16 vCPUs (AMD EPYC)."]}}